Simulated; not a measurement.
{"material": "amorphous Zn₈₀Hf₂₀ oxide", "nominal_atomic_percent": {"Hf": 9.09, "O": 54.55, "Zn": 36.36}, "how_its_cells_were_made": "The learned potential PET-MAD-S 1.6 cooled 6 melts of about 99 atoms (starting temperature 3500 to 4100 K) at 78 to 91 K/ps, with its pressure corrected to DFT's, to 45% of their starting temperature, and then to 300 K in a few ps. VASP, in r²SCAN+rVV10 without spin, then relaxed each glass's atoms and volume at 0 K. Springs kept the hot anions from pairing. So fast a quench leaves more disorder than a real glass has, and the composition may really crystallise or unmix.", "cells": 6, "density": {"method": "The volume that VASP's r²SCAN+rVV10 gave after the learned potential's quench.", "known_error": "It was 4% from the measured density (root mean square) in 45 oxide glasses and dense films.", "g_per_cm3": 6.54}, "thermal_conductivity": {"method": "Calculated by the harmonic theory of Allen and Feldman, in r²SCAN+rVV10 without spin, by our plane-wave PAW DFT code. That relaxed each cell's atoms again at its volume, to 0.003 eV/Å, and found its force constants by perturbation theory, at 500 eV and Γ. They were interpolated to 4×4×4 wavevectors, with the long-ranged forces of the Born charges. A mode's diffusivity sums its couplings to the others by the heat flux, and we gave that sum's delta function a Gaussian's standard deviation of 0.91 to 0.96 meV, which is four spacings of the lower half of the modes. The modes have Bose–Einstein statistics, and the structure is frozen at every temperature. Anharmonicity, the long free paths of sound waves, any electrons' heat and a film's interfaces are left out.", "known_error": "It usually reads low, and it failed its check on films. For about 55 bulk oxide glasses at room temperature, it gave a median 0.8 of the measured value, and 0.65 to 1.1 for eight in ten. About a quarter of those were measured as diffusivities, which we multiplied by our own heat capacities. For 19 oxide and nitride films the median was 0.8 too, but that range was 0.5 to 1.6, and it predicted the changes between one laboratory's films no better than assuming none. In–Zn and In–Ga–Zn oxides read 0.45 to 0.75, and no oxide of Hf or Zr could be checked. Other temperatures are nearly unchecked, and the cold values can be much lower still, as Si₃N₄'s was at 100 K.", "numerical_tests": "In tests on three to fourteen oxide cells each, other k-points, a higher cutoff or HSE06 moved the value at 300 K by under 2%. Twice the atoms moved Al₂O₃'s by 2%, and SiO₂'s by −1 ± 8%. VASP's force constants, with our own sum, agreed within 3% in two cells.", "at_300_k_w_per_m_k": 0.754, "its_standard_error_over_the_cells": 0.006, "by_cell_at_300_k_w_per_m_k": {"1": 0.765, "2": 0.746, "3": 0.759, "4": 0.774, "5": 0.736, "6": 0.743}, "thermal_diffusivity_at_300_k_mm2_per_s": 0.282, "by_temperature_w_per_m_k": {"100 K": 0.432, "150 K": 0.561, "200 K": 0.65, "250 K": 0.712, "300 K": 0.754, "400 K": 0.805, "500 K": 0.832, "600 K": 0.848}}, "minimum_thermal_conductivity": {"method": "Cahill and Pohl's formula, for comparison, with the speeds of sound from Voigt's averages of VASP's r²SCAN+rVV10 elastic constants. For those a learned potential proposed how the ions follow a strain.", "known_error": "For about 75 oxides and nitrides, the value at 300 K was a median 1.0 times the measured one, and 0.7 to 1.6 for eight in ten. Such cells' Young's moduli average about a fifth under the measured ones, so the speeds are probably a tenth low.", "longitudinal_and_transverse_speeds_km_per_s": [4.86, 2.36], "at_300_k_w_per_m_k": 0.9, "at_high_temperature_w_per_m_k": 1.0}, "thermodynamics": {"method": "Our harmonic sums over the same r²SCAN+rVV10 modes of our DFT code, at constant volume.", "known_error": "They weren't checked against measurements. They leave out anharmonicity, expansion, the glass transition and the configurational entropy.", "heat_capacity_j_per_g_k": {"100 K": 0.197, "150 K": 0.276, "200 K": 0.336, "250 K": 0.379, "300 K": 0.409, "400 K": 0.447, "500 K": 0.468, "600 K": 0.48}, "vibrational_entropy_at_300_k_j_per_k_and_mole_of_atoms": 23.4, "zero_point_energy_mev_per_atom": 59.0}, "vibrations": {"method": "Our sums over the same harmonic r²SCAN+rVV10 modes and Allen–Feldman diffusivities of our DFT code, with the cells pooled. A participation ratio is 1 where all atoms share a mode's energy equally.", "known_error": "They weren't checked against measurements. In four cells of various glasses, VASP's wavenumbers agreed within about 5 cm⁻¹ (root mean square). So small a cell describes the lowest band poorly, and overstates a localised mode's participation ratio.", "columns": ["per cent of the modes", "their mean diffusivity in mm²/s", "per cent of the conductivity at 300 K", "their mean participation ratio at Γ", "per cent of the infrared intensity at Γ, by the Born charges of every cell"], "by_wavenumber_per_cm": {"0 to 50": [2.4, 0.655, 6.8, 0.19, 0.2], "50 to 100": [11.6, 0.373, 18.9, 0.3, 1.2], "100 to 150": [13.6, 0.327, 19.2, 0.34, 1.8], "150 to 200": [9.5, 0.327, 13.0, 0.37, 3.5], "200 to 250": [8.8, 0.269, 9.5, 0.39, 5.3], "250 to 300": [7.0, 0.189, 5.1, 0.33, 8.5], "300 to 350": [6.1, 0.194, 4.3, 0.26, 15.3], "350 to 400": [5.9, 0.213, 4.3, 0.24, 15.5], "400 to 450": [6.1, 0.229, 4.5, 0.25, 17.4], "450 to 500": [6.4, 0.24, 4.5, 0.24, 10.7], "500 to 550": [6.3, 0.224, 3.8, 0.24, 8.1], "550 to 600": [6.0, 0.216, 3.2, 0.22, 5.6], "600 to 650": [4.8, 0.192, 2.1, 0.17, 3.2], "650 to 700": [2.8, 0.123, 0.7, 0.12, 1.6], "700 to 750": [1.9, 0.053, 0.2, 0.08, 1.3], "750 to 800": [0.7, 0.02, 0.0, 0.03, 0.7], "800 to 850": [0.1, 0.013, 0.0, 0.04, 0.1]}}, "dielectric_response": {"method": "Perturbation theory in r²SCAN+rVV10 by our DFT code, on a shifted 2×2×2 mesh, with the ions' part from the harmonic modes at Γ. One soft mode can dominate that part in a cell, so these are medians over every cell.", "known_error": "These weren't themselves checked against measurements. In 356 oxide cells both constants were a median 2% above those of a method in VASP, whose static constant erred by about 25% against measured oxides. That one was 1.6 to 1.8 times too high for five of nine films with much La or Zr, and only 0.4 to 0.6 of the four highest measured constants, those of Nb₂O₅, SrTa₂O₆, LaLuO₃ and a bismuth borate.", "electronic_dielectric_constant": 4.12, "static_dielectric_constant": 15.0, "mean_born_charges_e": {"Hf": 4.8, "O": -2.2, "Zn": 2.1}}, "run_times": ["r²SCAN+rVV10 relaxation, perturbation theory with a field and Allen–Feldman sums in our DFT code, 6 runs (99 atoms): 622 to 1,264 s each on 16 vCPUs (AMD EPYC, Intel Xeon)."]}